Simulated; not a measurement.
{"formula": "Pd2MnSn", "space_group": "Fm-3m", "property": "surface energy and work function", "of": {"face": "(1 1 0)", "termination": "Pd2MnSn, with Pd2MnSn at 2.26 Å beneath it as cut"}, "method": {"name": "r²SCAN on a slab", "program": "dft", "known_error": "In our r²SCAN tests on four faces of Fe and Ni, work functions were 0.25 to 1.0 eV too low, and Fe's mean surface energy matched measurement; other magnets' are untested."}, "notes": ["The slab was started in the crystal's magnetic order, and no other was tried at the face.", "The surface stress is rough: in our test on one face of a metal, it went from 0.8 to 1.9 N/m with the mesh and the thickness.", "The moments are sizes, for each element's outermost atoms, however deep those lie. Each is within a sphere whose radius is about 0.4 of its atom's shortest bond, so a change in that bond at the face changes the value by that alone.", "The cut breaks 13.9 Mn–Sn (3.19 Å), 13.9 Pd–Mn (2.77 Å), 13.9 Pd–Pd (3.19 Å) and 13.9 Pd–Sn (2.77 Å) bonds per nm², for the two new faces together.", "The slab is bare and stoichiometric. A learned potential (PET-OMat) chose its cut and starting positions, from which r²SCAN relaxed it. A reconstruction may have been missed, and no other thickness was tried.", "The values leave out spin–orbit coupling.", "The remaining notes are on the crystal's structure and ground state.", "r²SCAN can give a metal moments that are too large, or that the real one lacks, and can choose the wrong order."], "structure": {"cell": {"a": 6.39}, "sites": [["Pd", "8c", 0.25, 0.25, 0.25], ["Mn", "4a", 0, 0, 0], ["Sn", "4b", 0.5, 0.5, 0.5]], "relaxed_in": "r²SCAN", "starting_structure": "a measured one from the Crystallography Open Database", "slab": {"atoms": 20, "thickness_A": 11.3, "surface_cell": {"a": 4.52, "b": 6.39, "gamma": 90.0}}}, "values": {"surface_energy_J_per_m2": 1.11, "work_function_eV": 4.45, "tensile_surface_stress_averaged_over_directions_N_per_m": 2.1, "outer_atoms_move_out_from_slab_middle_A": {"Pd": -0.14, "Mn": -0.01, "Sn": 0.14}, "moment_within_spheres_of_topmost_atoms_μB": {"Mn": 4.37}, "their_moment_within_spheres_in_the_crystal_μB": {"Mn": 4.21}}, "ground_state": {"method": "r²SCAN", "program": "dft", "energy_above_hull_meV_per_atom": 0, "magnetic_order": "ferromagnetic"}, "run_times": {"this_property": ["The learned potential PET-OMat, first guess at the structure, which DFT may not use (4 atoms): 10 s on 4 vCPUs (AMD EPYC).", "The learned potential PET-OMat, screening and relaxations of candidate slabs, 3 runs (at most 96 atoms): from 25 s (1 face) to 52 s (8 faces) on 16 vCPUs, summing to 1.9 min.", "r²SCAN relaxation in a fixed cell, 2 runs (spin-polarised, cell with vacuum): 4 s (20 atoms, 48 k-points, 5 steps) and 5 s (24 atoms, 40 k-points, 4 steps) on one H100 GPU.", "r²SCAN relaxation in a fixed cell, 3 runs (spin-polarised, cell with vacuum, 4 steps): from 21 s (12 atoms, 64 k-points) to 79 s (32 atoms, 32 k-points) on 16 vCPUs (AMD EPYC), summing to 2.0 min.", "r²SCAN single point, 5 runs (spin-polarised): from 46 s (4 atoms, 2,592 k-points) to 2.9 min (20 atoms, 108 k-points, cell with vacuum) on 4 vCPUs, summing to 7.8 min.", "r²SCAN single point, 4 runs (spin-polarised): from 22 s (12 atoms, 144 k-points, cell with vacuum) to 99 s (32 atoms, 72 k-points, cell with vacuum) on 16 vCPUs (AMD EPYC), summing to 3.5 min.", "r²SCAN single point (24 atoms, 84 k-points, spin-polarised, cell with vacuum): 5 s on one H100 GPU.", "Together these used 2.5 vCPU-hours and 13 s of an H100.", "These runs were for 5 cuts of its faces together."]}}